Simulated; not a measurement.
{"formula": "Sc6AlAs2Se3", "space_group": "C2/m", "property": "orbital make-up of the electronic states", "method": {"name": "r²SCAN, with Löwdin's projections of the states", "program": "our DFT code", "known_error": "In our tests on 61 crystals, our DFT code and VASP agreed within 0.05 eV on a centre and 1 point on a share nine times in ten, but another choice of orbitals often changes a share by 10 to 60% of itself, and typically moves a centre by 0.1 eV, or by 0.3 for an early metal's d and 0.7 for a metal's p."}, "notes": ["Our DFT code projects the states on free atoms' orbitals, made orthogonal by Löwdin's method, and our own script averages over energy, so counts and shares are approximate.", "A shell's centre is the mean energy of the middle 80% of its filled states, over all its element's atoms, and its marks are the means around their 10% and 90% points. Its count includes its share of the bonds, so a formally empty shell has one too.", "Energies are from the Fermi level, and states are counted down to −17 eV. A shell may have gaps between its marks, so its centre is a mean and needn't be a level. Weight in a distant band can pull a mark far out, and the centre too.", "Densities of states are of both spins, and are converged to about 5%, except beside narrow peaks and in dips. Those at the Fermi level are averaged over about 0.1 eV, so beside a steep edge they take in its tail.", "The rest of the states lies in shells that aren't named, such as most elements' outer s, or in no orbital, as between the atoms. Most metals' empty p shells aren't projected on, so their neighbours' counts and shares take in part of that weight.", "The d shell of Sc is wide enough to take in part of the neighbours' states, so its weight in the filled states and at the Fermi level can be too high.", "These states are calculated without spin–orbit coupling, which would split Se 4p."], "values": {"filled_shells": {"Sc 3d": {"electrons_per_atom": 1.9, "centre_eV": -2.81, "lower_mark_eV": -7.4, "upper_mark_eV": -0.5}, "Al 3p": {"electrons_per_atom": 2.6, "centre_eV": -1.45, "lower_mark_eV": -4.8, "upper_mark_eV": -0.5}, "As 4s": {"electrons_per_atom": 1.6, "centre_eV": -11.5, "lower_mark_eV": -11.9, "upper_mark_eV": -10.5}, "As 4p": {"electrons_per_atom": 4.1, "centre_eV": -3.35, "lower_mark_eV": -5.2, "upper_mark_eV": -2.3}, "Se 4p": {"electrons_per_atom": 4.8, "centre_eV": -4.73, "lower_mark_eV": -6.0, "upper_mark_eV": -3.4}}, "states_at_the_fermi_level_per_eV_per_atom": 0.3, "mean_states_per_eV_per_atom_in_ranges_from_the_fermi_level": {"−1.5 to 0 eV": 0.37, "−0.3 to 0 eV": 0.26, "0 to 0.3 eV": 0.38, "0 to 1.5 eV": 0.73}, "shares_at_the_fermi_level_percent": {"Sc 3d": 78, "Al 3p": 9, "Se 4p": 5, "As 4p": 3, "the rest": 5}, "states_at_the_fermi_level_per_eV_per_atom_of_its_element": {"Sc 3d": 0.47, "Al 3p": 0.33, "As 4s": 0.002, "As 4p": 0.055, "Se 4p": 0.056}}, "structure": {"cell": {"a": 17.07, "b": 3.821, "c": 7.907, "beta": 104.04}, "sites": [["Sc", "4i", 0.1658, 0, 0.0899], ["Sc", "4i", 0.1715, 0, 0.575], ["Sc", "4i", 0.4987, 0, 0.7459], ["Al", "2a", 0, 0, 0], ["As", "4i", 0.3337, 0, 0.6666], ["Se", "2c", 0, 0, 0.5], ["Se", "4i", 0.3319, 0, 0.1695]], "relaxed_in": "r²SCAN", "starting_structure": "a calculated one from the Alexandria database"}, "ground_state": {"method": "r²SCAN", "program": "our DFT code", "energy_above_hull_meV_per_atom": 78, "magnetic_order": "none"}, "notes_on_the_results": {"notes": ["Within 1.5 eV of the Fermi level the density of states, per eV and atom and averaged over about 0.1 eV, is highest (1.50) at the upper end of that range. Within 1.5 eV of the Fermi level it is lowest (0.14) at −1.45 eV."]}, "run_times": {"this_property": ["Our DFT code, r²SCAN single point with density of states (12 atoms, 500 k-points, 2,916-point k-mesh for the density of states): 1.9 min on 16 vCPUs (Intel Xeon)."]}}